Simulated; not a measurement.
{"formula": "Mg2Pd3Sn", "space_group": "R-3m", "property": "band gap", "method": {"name": "HSE06, without phonons or spin–orbit coupling, but for the values that name the coupling", "program": "dft", "known_error": "In our tests HSE06 closed several narrow gaps, of up to 0.3 eV, and an optical one of 0.75 eV. A zero can also be false where the real crystal has a lower symmetry."}, "structure": {"cell": {"a": 5.518, "c": 12.35}, "sites": [["Mg", "6c", 0, 0, 0.3741], ["Pd", "9d", 0.5, 0, 0.5], ["Sn", "3a", 0, 0, 0]], "relaxed_in": "r²SCAN", "starting_structure": "a guess, made by putting other elements into a known structure and scaling its cell"}, "values": {"band_gap_eV": 0.0, "band_gap_with_spin_orbit_eV": 0.0}, "ground_state": {"method": "r²SCAN", "program": "dft", "energy_above_hull_meV_per_atom": 150, "band_gap_eV": 0.0, "band_gap_with_spin_orbit_eV": 0.0, "magnetic_order": "none"}, "notes_on_the_results": {"notes": ["When HSE06 is made self-consistent with spin–orbit coupling, any gap is still under 0.05 eV.", "The remaining notes are on the crystal's structure and ground state.", "The crystal lies 150 meV per atom above another structure of this formula, one from Alexandria in space group P-3m1."]}, "run_times": {"this_property": ["HSE06 single point with band energies (6 atoms, 5×5×5 k-mesh, bands at 10 k-points): 38 s on 16 vCPUs (AMD EPYC).", "HSE06+SOC single point with band energies (6 atoms, 5×5×5 k-mesh, bands at 4 k-points): 2.9 min on 16 vCPUs (Intel Xeon).", "Together these used 56 vCPU-minutes."]}}